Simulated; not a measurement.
{"formula": "YOF", "space_group": "Pnma", "property": "large polarons", "method": {"name": "r²SCAN, by Fröhlich's model and Feynman's solution of it, from the band masses, the Born charges and the vibrations at Γ", "program": "dft", "known_error": "In our tests on six simple semiconductors and halides, the electrons' coupling lay within 20% of the value that follows from measurements in five (listed by Devreese, arXiv:cond-mat/0004497) and was half of it in CuCl (whose measured phonon we took from memory), and holes, edges of d or f bands and compounds of Pb, Bi or Po weren't tested."}, "notes": ["Masses are in electron masses, at the polar phonons' energy from each band edge, and α is the Fröhlich coupling. The model leaves out short-range forces, which can trap a carrier whatever its α.", "Here k is in the reciprocal vectors of the cell that is given.", "The remaining notes are on the crystal's structure and ground state.", "The gap in r²SCAN is typically 20 to 30% too narrow, by our tests."], "caution": "Some of these results are doubtful; see the notes after them.", "values": {"electron_frohlich_coupling": 6.63, "electron_polaron_binding_meV": null, "electron_polaron_mass_m_e": null, "hole_frohlich_coupling": 5.73, "hole_polaron_binding_meV": null, "hole_polaron_mass_m_e": null, "mean_longitudinal_polar_phonon_meV": 67}, "structure": {"cell": {"a": 7.617, "b": 3.798, "c": 5.41}, "sites": [["Y", "4c", 0.128, 0.25, 0.2118], ["O", "4c", 0.3605, 0.25, 0.4831], ["F", "4c", 0.3939, 0.25, 0.9834]], "relaxed_in": "r²SCAN", "starting_structure": "a calculated one from the Open Quantum Materials Database"}, "ground_state": {"method": "r²SCAN", "program": "dft", "energy_above_hull_meV_per_atom": 13, "magnetic_order": "none"}, "notes_on_the_results": {"notes": ["ε∞ is 3.29 and ε₀ is 13.2, and 1/ε∞ − 1/ε₀, as a mean over directions, is 0.228. The longitudinal polar modes that screen most lie between 51 and 73 meV.", "Electrons, at a point near k = (0, 0.46, 0): the conductivity mass is 3.3, and α uses ⟨√m⟩² = 4.1, over 2 bands. Summed over the polar modes, α is 6.63, and with a mean phonon of 67 meV the length √(ħ/2mω) is 3.7 Å. The polaron is bound by 508 meV, and its mass is 820. With the band's anisotropy, the coupling is taken to add to the polaron's mass as α = 11.71 would in a round band. The bands' mixing, which is left out, would make the polaron heavier. By direction and band, the masses run from about 1.4 to 230 or more, so one mass stands for them only roughly. The polaron's binding and mass count as no value, since so strongly coupled a carrier may well trap itself and hop, which a large polaron's model doesn't describe.", "Holes, at a point near k = (0, 0, 0.13): the conductivity mass is 2.6, and α uses ⟨√m⟩² = 3.1. Summed over the polar modes, α is 5.73, and with a mean phonon of 67 meV the length √(ħ/2mω) is 4.3 Å. The polaron is bound by 427 meV, and its mass is 39. With the band's anisotropy, the coupling is taken to add to the polaron's mass as α = 7.03 would in a round band. By direction and band, the masses run from about 1.3 to 9.3 or more, so one mass stands for them only roughly. The polaron's binding and mass count as no value, since so strongly coupled a carrier may well trap itself and hop, which a large polaron's model doesn't describe. Another valley at the zone-boundary point k = (0, 0.5, 0.5), 0.10 eV further from the gap, is left out.", "The remaining notes are on the crystal's structure and ground state.", "The crystal lies 13 meV per atom above another structure of this formula, a measured one (COD 2106385) in space group R-3m."]}, "run_times": {"this_property": ["r²SCAN DFPT Γ-point phonons, permittivity and Born charges with their ground state (12 atoms, 60 k-points, further k-points of its own for the field's response): 20 s on 16 vCPUs (AMD EPYC).", "r²SCAN single point with band energies, 7 runs (12 atoms, 60 k-points): from 6 s (bands at 1 k-point) to 17 s (bands at 106 k-points) on 4 vCPUs (AMD EPYC), summing to 73 s.", "Together these used 10 vCPU-minutes."]}}